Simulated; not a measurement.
{"formula": "Sr3Ca12Ag", "space_group": "P4/mmm", "property": "magnetic ground state among collinear orders", "method": {"name": "r²SCAN", "program": "dft", "known_error": "On metals with no moment on V to Ni or in an f shell in our tests, it told rightly whether a magnet has a net moment or is an antiferromagnet in 4 of 7, gave moments to 7 of 18 that have no magnetic order, and made weak magnets' moments several times too large. Its competing phases and elements may have used any of our builds. Put on one zero, their energies agreed within 0.13 meV per atom in nine of ten, but about one magnetic run in fifty ended in another state."}, "notes": ["The moments are spins alone, and a site's is that within a sphere whose radius is about 0.4 of its atom's shortest bond.", "A label such as Sr1 counts that element's sites, in the structure's order."], "caution": "Some of these results are doubtful; see the notes after them.", "structure": {"cell": {"a": 5.644, "c": 21.439}, "sites": [["Sr", "1a", 0, 0, 0], ["Sr", "2g", 0, 0, 0.2676], ["Ca", "1c", 0.5, 0.5, 0], ["Ca", "1d", 0.5, 0.5, 0.5], ["Ca", "2h", 0.5, 0.5, 0.2725], ["Ca", "4i", 0, 0.5, 0.1347], ["Ca", "4i", 0, 0.5, 0.4032], ["Ag", "1b", 0, 0, 0.5]], "relaxed_in": "r²SCAN", "starting_structure": "a calculated one from the Alexandria database"}, "values": {"magnetic_order": "ferromagnetic", "kind_of_order_is_decided_in_this_method": true, "net_moment_μB_per_formula_unit": 1.25, "magnetisation_T": 0.021, "site_moments_μB": {"Sr1": 0.04, "Sr2": 0.03, "Ca1": 0.04, "Ca2": 0.05, "Ca3": 0.03, "Ca4": 0.04}, "spin_polarisation_at_fermi_level_percent": -9, "list_of_orders": [{"order": "parallel spins", "energy_meV_per_magnetic_atom": 0}, {"order": "no moments", "energy_meV_per_magnetic_atom": 6.6}]}, "ground_state": {"method": "r²SCAN", "program": "dft", "energy_above_hull_meV_per_atom": 73}, "notes_on_the_results": {"notes": ["By their coarse meshes of k-points, the list's energies can be several meV off.", "The polarisation is averaged over about 0.1 eV, and is negative since it favours the minority spin.", "DFT often gives a metal weak moments that the real one lacks, so this one's may not be real.", "This is the lowest state found from ten collinear starts. The list's distances and energies, per Ag, are from rougher runs with fewer k-points, on the structure relaxed from parallel spins. With the full k-points, and relaxed only where that promised a gain, the best other state lies 7.1 meV per Ag higher. Most of the moment lies outside the spheres of the atoms that count as magnetic, so these energies aren't couplings between those atoms' spins."]}}